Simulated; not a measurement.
{"formula": "RbRaUO4", "space_group": "I4mm", "property": "refractive index and optical absorption", "method": {"name": "r²SCAN+U by independent particles, moved to HSE06's gap, without excitons, local fields, phonons or spin–orbit coupling", "program": "dft", "known_error": "We have no test on magnets, and in our tests on 54 other crystals with direct gaps over 1.2 eV, it missed the refractive index measured below the gap by 3% on average."}, "notes": ["In a magnet one shift for all transitions is crude, and those within an ion's own shell, which colour many such crystals, are missing. With uranium, spin–orbit coupling could lower the edge by anything from almost nothing to about 1.2 eV, and no value from this spectrum is corrected for that. If p, d or f levels of uranium form a band edge, spin–orbit coupling mixes them, which can brighten a weak or forbidden transition, though not one that parity forbids. r²SCAN+U misplaces the f levels of uranium, so the transitions from or to them are unreliable.", "Spin–orbit coupling, which is left out, splits a partly filled f shell, and may change the gap and this spectrum markedly.", "The onsets share the error of HSE06's gap. We have no test on such magnets, and in our tests on four magnetic dioxides of actinides HSE06 missed the measured gap by 0.3 eV on average.", "The remaining notes are on the crystal's structure and ground state.", "Nearly all the compounds of Ra from which the hull is built are copies of like elements' compounds, so a missing competing phase is likelier than usual.", "The ground state's moments on uranium are the spins alone, without the orbital moments that spin–orbit coupling brings. The real moments on uranium, and their order, may be quite different, or they may vanish.", "In our tests on UO₂, CeO₂ and CeF₃, the gap in r²SCAN+U was about 1 to 3 eV too narrow (against the measured gaps in Chen and Kaltsoyannis, J. Phys. Chem. C 126, 11426, 2022; Lukens et al., Chemical Science, 2023; and Itoh et al., Journal of Luminescence, 2009).", "With spin–orbit coupling a gap in r²SCAN+U is usually too narrow, so it needn't be nearer the real one than the gap without.", "r²SCAN+U can choose the wrong magnetic order, or give one to a crystal that really has none."], "structure": {"cell": {"a": 4.426, "c": 13.788}, "sites": [["Rb", "2a", 0, 0, 0], ["Ra", "2a", 0, 0, 0.299], ["U", "2a", 0, 0, 0.6454], ["O", "2a", 0, 0, 0.4975], ["O", "2a", 0, 0, 0.796], ["O", "4b", 0, 0.5, 0.1566]], "relaxed_in": "r²SCAN+U (U = 1 eV on uranium)", "starting_structure": "a guess, made by putting other elements into a known structure and scaling its cell"}, "values": {"refractive_index_at_long_wavelengths": 1.9, "electronic_permittivity": 3.61, "refractive_index_at_589_nm": 1.93, "refractive_index_at_589_nm_by_polarisation": {"across c": 1.91, "along c": 1.98}, "birefringence_at_long_wavelengths": 0.074, "birefringence_at_589_nm": 0.076, "abbe_number": 37, "onset_of_direct_absorption_at_1_per_μm_eV": 5.25, "onset_above_band_gap_eV": 1.58, "onset_of_direct_absorption_at_10_per_μm_eV": 5.59, "direct_absorption_at_589_nm_per_μm": 0, "efficiency_of_an_ideal_solar_cell_0.5_μm_thick_by_direct_absorption_percent": 0.0}, "ground_state": {"method": "r²SCAN+U", "program": "dft", "energy_above_hull_meV_per_atom": 0, "magnetic_order": "antiferromagnetic"}, "notes_on_the_results": {"notes": ["Every transition is moved up by 1.31 eV, which makes the least direct gap 3.70 eV, as in HSE06. The band gap in HSE06 is 3.67 eV, and without phonons nothing is absorbed between the two.", "The transition across r²SCAN+U's least direct gap is forbidden or nearly so: its Kane energy 2|p|²/m is under 0.01 eV. The first transition at that point whose mean Kane energy is 1 eV or more lies 1.92 eV higher.", "Direct absorption that is under 1 per μm, but can still matter in a thick piece, begins at the least direct gap of 3.70 eV.", "The polarisations' onsets lie close together: their spread, from where one reaches 1 per μm to where all do, is 0.01 eV.", "Up to 11 eV, the mean ε₂, smoothed by 0.1 eV, has peaks of 2.6 at 6.1 eV, 3.2 at 7.0 eV, 5.2 at 8.4 eV and 3.8 at 10.3 eV."]}, "run_times": {"this_property": ["HSE06 single point with band energies, 2 runs (14 atoms, 36 k-points, bands at 3 k-points, spin-polarised): 4.4 to 5.5 min each on 32 vCPUs (Intel Xeon).", "PBEsol+U single point, 2 runs (14 atoms, 3×3×3 k-mesh, spin-polarised): 26 to 36 s each on 4 vCPUs (Intel Xeon).", "PBEsol+U search for the lowest filling of the orbitals (14 atoms, 3×3×3 k-mesh, spin-polarised, light settings): 20 s on 4 vCPUs (Intel Xeon).", "r²SCAN+U single point with independent-particle optics, 2 runs (14 atoms, 144 k-points, spin-polarised): 27 s (1 k-point for the optics, 57 empty bands) and 30 min (87 empty bands, k·p interpolation between the k-points) on 16 vCPUs (Intel Xeon).", "Together these used 13 vCPU-hours."]}}